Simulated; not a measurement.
{"material": "amorphous SiO₂/largely crystalline HfO₂ with an oxide layer of 75% Nb and 25% Lu", "family": "dipole layers between amorphous silica and largely crystalline hafnia", "design": {"dopant": "Lu", "codopant": "Nb", "share": 75}, "added_cations_1e14_per_cm2": {"Lu": 1.81, "Nb": 5.44}, "method": "Learned potentials made this structure. NEP89 quenched the two films, and PET-MAD relaxed them, and then, with every mass set to 25 u, melted the middle of the stack at 5000 K, held it at 3200 K for 4.5 ps, cooled it to 1400 K in 9 ps and then to 100 K, and relaxed it. r²SCAN at 500 eV (PAW, Γ point, dipole correction) then relaxed it for up to 12 steps, towards 0.12 eV/Å. Atoms tagged 0 stayed where the potentials put them, and those tagged 2 moved as one body. The undoped stacks' and crystalline oxides' values were calculated beforehand in the DFT code, with the same PAW files. A threshold shift is the vacuum step of a blank, which is the same stack with a layer of HfO₂, less this stack's.", "check_against_measurements": "This method missed its check: for six elements, differences between mean shifts were 0.32 V off, where 0.25 was allowed and predicting no change gives 0.44. That supports a large change's direction, and not its size. The other quantities are unchecked. No measured shift was compared for Lu. No measured shift was compared for Nb.", "limits": "There is no silicon channel, gate metal or fixed charge, and the layer was put at the interface by hand. The potentials have no explicit long-range electrostatics. PET-MAD's energies favour large dipoles more than r²SCAN's do, so it probably exaggerates differences between layers. The slab's free faces can set its gap. The melt's height is fixed by an assumed volume for each oxide, which the added thickness mostly repeats.", "note": "This is one small glass. Its step scatters from glass to glass by 0.6 to 1.2 V, depending on the layer, so only the mean of many is a prediction. A state's shares are as the DFT code divides it among the atoms, and another division would give other shares.", "zero_of_the_shifts": "The blank only adds HfO₂ to HfO₂, which should shift nothing, yet its vacuum step lies 0.26 ± 0.05 V from that of the stack with no layer, for an unknown cause. So the zero of these shifts is unsure by about that much, and those from the blank were mostly more negative than the measured ones. This layer's mean shift is negative from the blank and positive from the stack with no layer, so the calculation doesn't show which way it moves a threshold.", "threshold_shift_of_all_cells_V": {"mean": -0.07, "standard_error": 0.066, "cells": 128, "mean_from_the_stack_with_no_layer": 0.194}, "r2SCAN": {"vacuum_step_hafnia_less_silica_eV": -1.476, "slab_gap_eV": 3.742, "highest_filled_state_shares": {"Si": 0.0, "O": 0.93, "Hf": 0.02, "Lu": 0.02, "Nb": 0.02}, "lowest_empty_state_shares": {"Si": 0.0, "O": 0.32, "Hf": 0.04, "Lu": 0.0, "Nb": 0.63}, "threshold_shift_V": -0.05, "largest_force_left_eV_per_angstrom": 0.114, "dopants": {"Lu": {"effective_coordination_number": 4.65, "oxygen_bond_angstrom": 2.169, "share_of_its_oxygens_on_Si": 0.2, "share_of_its_oxygens_on_Hf": 0.4}, "Nb": {"effective_coordination_number": 4.97, "oxygen_bond_angstrom": 1.937, "share_of_its_oxygens_on_Si": 0.17, "share_of_its_oxygens_on_Hf": 0.62}}, "Si_O_Si_bridges": 44, "oxygens_on_one_Si": 8, "O_O_bonds": 0}, "structure_from_the_learned_potentials": {"cell_angstrom": [10.5, 10.5, 30.0], "elements": "Si Si O O Si O Si O Si Si O O O O O O Si O O Si O O Si O O O O O Si O O O O Si O O Si Si O O Si O Si Si O O Si Si O O O O O O Si O O O O O O O Si O O Si O Si Si O O Si O O O Hf Hf O Hf Hf O Hf Hf O O O O O O Hf O O O O O O O O O Hf Hf O O O Hf Hf O O O Hf O O O O Hf O Hf O O Hf Hf O Hf Hf Hf Hf O O O O O Hf O Hf O O O O O Hf O O O Hf O O O Lu O O O O O O O O O Nb Nb Nb O Nb O Lu O O O Nb O Nb", "tags": "10101111000111100010000110110000000110011110001110101001110001100001000111221222111212212211122122212112111212222121112212112121112222112121112211111111111111111111111111", "positions_angstrom": [[0.252, 3.789, 12.112], [3.743, 7.962, 6.372], [9.673, 7.844, 12.896], [6.683, 7.696, 8.267], [9.349, 6.368, 12.224], [1.199, 7.793, 9.708], [6.04, 8.423, 11.362], [2.722, 5.628, 9.44], [7.82, 4.75, 7.425], [2.595, 2.684, 7.701], [5.491, 1.182, 6.538], [0.733, 0.626, 13.684], [2.571, 4.618, 14.753], [6.452, 2.969, 12.095], [5.931, 9.692, 10.383], [7.615, 5.301, 8.943], [2.109, 6.927, 8.681], [10.08, 1.79, 8.537], [6.11, 6.969, 10.627], [6.416, 6.373, 9.151], [4.412, 10.348, 8.5], [3.906, 3.559, 8.02], [4.159, 0.345, 6.964], [7.39, 8.646, 12.188], [3.295, 7.124, 13.984], [9.396, 4.462, 7.261], [4.059, 3.074, 12.918], [4.562, 1.404, 10.892], [6.806, 7.455, 6.655], [1.114, 6.364, 7.549], [6.284, 1.548, 9.034], [2.072, 2.208, 9.137], [2.573, 7.153, 5.52], [4.028, 4.717, 9.141], [5.128, 5.672, 8.488], [0.243, 3.578, 10.497], [10.071, 7.954, 9.784], [6.64, 1.864, 7.469], [7.368, 5.939, 6.399], [1.576, 3.192, 12.789], [10.187, 1.152, 12.528], [0.076, 5.317, 12.517], [8.923, 9.084, 12.148], [9.496, 8.738, 6.727], [3.752, 9.564, 6.072], [1.523, 3.654, 7.028], [4.952, 2.862, 11.573], [0.57, 2.142, 9.778], [4.524, 4.044, 10.521], [0.493, 5.216, 5.332], [8.054, 5.629, 12.783], [6.892, 3.44, 7.192], [9.619, 2.703, 12.758], [9.544, 8.254, 8.288], [1.056, 6.641, 5.957], [9.415, 6.689, 10.59], [9.601, 9.229, 10.673], [0.392, 1.119, 11.055], [3.296, 7.754, 7.936], [2.926, 1.389, 6.81], [8.011, 1.134, 7.072], [9.0, 0.087, 12.758], [2.796, 3.324, 13.845], [10.473, 7.84, 5.774], [5.292, 7.533, 6.039], [9.605, 1.288, 7.043], [10.063, 10.273, 6.662], [5.263, 0.499, 9.737], [0.107, 3.94, 6.324], [7.954, 8.522, 6.185], [10.096, 2.412, 5.935], [4.299, 8.379, 13.913], [3.256, 2.257, 20.832], [9.254, 6.524, 18.632], [1.899, 4.018, 22.851], [8.618, 0.517, 24.233], [7.335, 6.113, 19.433], [4.617, 7.523, 22.658], [3.372, 0.52, 24.243], [6.033, 2.269, 23.132], [5.863, 5.616, 20.879], [2.607, 9.197, 18.306], [1.803, 2.286, 19.362], [9.869, 4.022, 22.647], [0.56, 2.303, 21.005], [9.868, 0.52, 22.651], [4.668, 2.273, 24.609], [5.678, 9.294, 20.971], [4.618, 0.523, 22.655], [0.785, 5.77, 23.133], [3.332, 5.756, 20.869], [4.583, 9.364, 18.09], [0.4, 0.776, 18.895], [9.867, 7.521, 22.648], [1.898, 7.521, 22.853], [1.527, 10.319, 16.583], [9.916, 2.272, 24.607], [7.476, 9.27, 24.657], [7.475, 5.765, 24.662], [7.009, 2.378, 19.268], [6.033, 9.27, 23.135], [8.093, 4.185, 18.972], [2.862, 4.005, 19.036], [2.225, 2.27, 24.668], [9.881, 7.48, 20.442], [9.789, 0.582, 20.557], [5.418, 8.281, 15.052], [2.226, 9.27, 24.667], [0.167, 9.29, 21.025], [3.37, 7.52, 24.245], [7.147, 0.519, 22.841], [4.618, 4.027, 22.657], [1.898, 0.52, 22.855], [3.161, 9.25, 20.451], [0.785, 2.269, 23.136], [5.789, 2.461, 20.982], [5.141, 7.757, 16.97], [5.809, 7.469, 19.095], [9.917, 9.266, 24.607], [8.622, 7.516, 24.234], [9.58, 4.038, 20.515], [7.474, 2.267, 24.656], [4.306, 0.478, 20.476], [4.388, 7.551, 20.574], [0.784, 9.269, 23.136], [1.983, 5.82, 19.272], [7.148, 4.02, 22.842], [3.056, 8.078, 16.515], [5.937, 0.653, 19.193], [7.607, 3.689, 16.044], [7.144, 7.517, 22.849], [3.37, 4.019, 24.244], [9.916, 5.767, 24.604], [8.621, 4.017, 24.232], [0.604, 5.737, 20.821], [0.839, 7.804, 18.828], [4.667, 5.77, 24.619], [8.603, 5.739, 20.984], [2.224, 5.77, 24.664], [4.403, 4.009, 20.513], [9.713, 8.674, 16.74], [8.256, 1.869, 17.758], [4.669, 9.272, 24.613], [6.03, 5.767, 23.14], [0.785, 7.043, 15.273], [3.38, 9.763, 14.153], [0.147, 3.67, 18.755], [9.665, 0.276, 17.254], [10.272, 2.24, 16.244], [3.301, 7.254, 18.887], [6.971, 8.94, 17.349], [8.481, 10.315, 19.242], [2.783, 2.063, 14.94], [7.958, 8.05, 20.116], [6.77, 6.118, 17.22], [5.585, 4.414, 14.831], [4.303, 5.82, 16.65], [9.296, 3.516, 17.097], [10.34, 6.988, 17.076], [6.782, 9.343, 19.091], [1.562, 5.847, 17.298], [2.094, 0.344, 14.919], [9.621, 5.266, 16.428], [7.31, 3.946, 13.686], [2.992, 0.74, 18.842], [4.816, 8.465, 12.396], [8.514, 2.261, 20.664], [2.471, 6.377, 15.548], [5.541, 3.689, 18.495], [5.861, 4.611, 16.633]]}, "structure_after_r2SCAN": {"cell_angstrom": [10.5, 10.5, 30.0], "elements": "Si Si O O Si O Si O Si Si O O O O O O Si O O Si O O Si O O O O O Si O O O O Si O O Si Si O O Si O Si Si O O Si Si O O O O O O Si O O O O O O O Si O O Si O Si Si O O Si O O O Hf Hf O Hf Hf O Hf Hf O O O O O O Hf O O O O O O O O O Hf Hf O O O Hf Hf O O O Hf O O O O Hf O Hf O O Hf Hf O Hf Hf Hf Hf O O O O O Hf O Hf O O O O O Hf O O O Hf O O O Lu O O O O O O O O O Nb Nb Nb O Nb O Lu O O O Nb O Nb", "tags": "10101111000111100010000110110000000110011110001110101001110001100001000111221222111212212211122122212112111212222121112212112121112222112121112211111111111111111111111111", "positions_angstrom": [[0.363, 3.815, 12.064], [3.743, 7.962, 6.372], [9.753, 7.85, 12.857], [6.683, 7.696, 8.267], [9.477, 6.376, 12.169], [1.242, 7.849, 9.687], [6.15, 8.47, 11.267], [2.724, 5.629, 9.446], [7.82, 4.75, 7.425], [2.595, 2.684, 7.701], [5.491, 1.182, 6.538], [0.833, 0.625, 13.576], [2.793, 4.7, 14.512], [6.573, 2.905, 11.907], [6.156, 9.689, 10.226], [7.615, 5.301, 8.943], [2.109, 6.927, 8.681], [10.08, 1.79, 8.537], [6.164, 6.972, 10.629], [6.416, 6.373, 9.151], [4.412, 10.348, 8.5], [3.906, 3.559, 8.02], [4.159, 0.345, 6.964], [7.449, 8.648, 12.182], [3.457, 7.24, 13.756], [9.396, 4.462, 7.261], [4.214, 2.952, 12.869], [4.604, 1.316, 10.88], [6.806, 7.455, 6.655], [1.114, 6.364, 7.549], [6.284, 1.548, 9.034], [2.072, 2.208, 9.137], [2.573, 7.153, 5.52], [4.028, 4.717, 9.141], [5.128, 5.672, 8.488], [0.254, 3.597, 10.458], [10.116, 7.98, 9.764], [6.64, 1.864, 7.469], [7.368, 5.939, 6.399], [1.716, 3.205, 12.664], [10.246, 1.16, 12.482], [0.221, 5.346, 12.472], [8.978, 9.09, 12.135], [9.496, 8.738, 6.727], [3.752, 9.564, 6.072], [1.523, 3.654, 7.028], [5.043, 2.794, 11.482], [0.575, 2.157, 9.754], [4.541, 4.003, 10.497], [0.493, 5.216, 5.332], [8.188, 5.609, 12.684], [6.892, 3.44, 7.192], [9.731, 2.729, 12.738], [9.544, 8.254, 8.288], [1.056, 6.641, 5.957], [9.509, 6.687, 10.545], [9.628, 9.244, 10.654], [0.422, 1.121, 11.011], [3.296, 7.754, 7.936], [2.926, 1.389, 6.81], [8.011, 1.134, 7.072], [9.054, 0.106, 12.731], [2.94, 3.333, 13.722], [10.473, 7.84, 5.774], [5.292, 7.533, 6.039], [9.605, 1.288, 7.043], [10.063, 10.273, 6.662], [5.318, 0.452, 9.709], [0.107, 3.94, 6.324], [7.954, 8.522, 6.185], [10.096, 2.412, 5.935], [4.425, 8.522, 13.717], [3.472, 2.272, 20.536], [9.502, 6.47, 18.367], [2.111, 4.035, 22.553], [8.831, 0.534, 23.935], [7.552, 6.117, 19.14], [4.83, 7.54, 22.36], [3.584, 0.536, 23.945], [6.245, 2.286, 22.835], [6.073, 5.65, 20.59], [2.803, 9.204, 18.069], [2.025, 2.299, 19.075], [10.082, 4.038, 22.349], [0.783, 2.328, 20.714], [10.081, 0.537, 22.353], [4.88, 2.289, 24.311], [5.903, 9.308, 20.669], [4.83, 0.54, 22.357], [0.998, 5.786, 22.835], [3.54, 5.767, 20.59], [4.809, 9.373, 17.873], [0.608, 0.803, 18.621], [10.079, 7.537, 22.35], [2.11, 7.538, 22.555], [1.673, 10.291, 16.418], [10.128, 2.289, 24.309], [7.688, 9.287, 24.359], [7.688, 5.782, 24.364], [7.227, 2.409, 18.993], [6.245, 9.286, 22.837], [8.334, 4.192, 18.675], [3.076, 4.023, 18.745], [2.438, 2.286, 24.37], [10.094, 7.495, 20.157], [10.007, 0.605, 20.272], [5.588, 8.4, 14.805], [2.439, 9.287, 24.37], [0.373, 9.307, 20.732], [3.583, 7.536, 23.947], [7.36, 0.536, 22.543], [4.83, 4.044, 22.359], [2.11, 0.536, 22.557], [3.376, 9.264, 20.188], [0.997, 2.286, 22.838], [6.002, 2.475, 20.691], [5.357, 7.796, 16.705], [6.032, 7.476, 18.801], [10.129, 9.282, 24.309], [8.834, 7.532, 23.936], [9.801, 4.061, 20.229], [7.687, 2.284, 24.358], [4.529, 0.495, 20.175], [4.612, 7.555, 20.282], [0.996, 9.285, 22.838], [2.2, 5.836, 18.995], [7.36, 4.036, 22.545], [3.267, 8.126, 16.282], [6.165, 0.685, 18.902], [7.762, 3.695, 15.828], [7.357, 7.534, 22.551], [3.583, 4.036, 23.946], [10.129, 5.783, 24.306], [8.833, 4.033, 23.934], [0.816, 5.748, 20.536], [1.051, 7.834, 18.543], [4.88, 5.787, 24.321], [8.806, 5.748, 20.704], [2.437, 5.787, 24.366], [4.613, 4.029, 20.219], [9.867, 8.648, 16.492], [8.442, 1.87, 17.466], [4.882, 9.289, 24.316], [6.243, 5.784, 22.842], [0.971, 7.066, 15.015], [3.526, 9.897, 14.013], [0.369, 3.668, 18.461], [9.844, 0.258, 17.007], [10.476, 2.221, 15.979], [3.516, 7.264, 18.616], [7.191, 8.979, 17.056], [8.691, 10.332, 18.98], [2.86, 2.155, 14.894], [8.184, 8.045, 19.784], [6.992, 6.161, 16.919], [5.75, 4.435, 14.582], [4.511, 5.878, 16.381], [9.512, 3.511, 16.845], [10.522, 6.975, 16.788], [6.981, 9.361, 18.795], [1.757, 5.873, 17.029], [2.216, 0.421, 14.79], [9.815, 5.232, 16.119], [7.483, 3.871, 13.491], [3.214, 0.754, 18.553], [4.864, 8.671, 12.186], [8.733, 2.283, 20.368], [2.679, 6.444, 15.307], [5.772, 3.762, 18.252], [6.058, 4.654, 16.364]]}, "run_times": ["melt and quench of 2 cells with the learned potential PET-MAD, 64 runs (170 atoms): 2,197 to 5,024 s each on 4 vCPUs (AMD EPYC, Intel Xeon).", "r²SCAN relaxation, 128 runs (170 atoms): 110 to 1,292 s each on 16 vCPUs (AMD EPYC, Intel Xeon).", "HSE06 single point, 4 runs (170 atoms): 473 to 808 s each on 16 vCPUs (AMD EPYC, Intel Xeon)."]}